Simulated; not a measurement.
{"formula": "LuFe4Ge2", "space_group": "Pnnm", "property": "orbital make-up of the electronic states", "method": {"name": "r²SCAN, with Löwdin's projections of the states", "program": "our DFT code", "known_error": "In our tests on 61 crystals, our DFT code and VASP agreed within 0.05 eV on a centre and 1 point on a share nine times in ten, but another choice of orbitals often changes a share by 10 to 60% of itself, and typically moves a centre by 0.1 eV, or by 0.3 for an early metal's d and 0.7 for a metal's p."}, "notes": ["Our DFT code projects the states on free atoms' orbitals, made orthogonal by Löwdin's method, and our own script averages over energy, so counts and shares are approximate.", "A shell's centre is the mean energy of the middle 80% of its filled states, over all its element's atoms, and its marks are the means around their 10% and 90% points. Its count includes its share of the bonds, so a formally empty shell has one too.", "Energies are from the Fermi level, and states are counted down to −12 eV, or −17 for Lu 5d, Ge 4s and Ge 4p. A shell may have gaps between its marks, so its centre is a mean and needn't be a level. Weight in a distant band can pull a mark far out, and the centre too.", "Densities of states are of both spins, and are converged to about 5%, except beside narrow peaks and in dips. Those at the Fermi level are averaged over about 0.1 eV, so beside a steep edge they take in its tail.", "The rest of the states lies in shells that aren't named, such as most elements' outer s, or in no orbital, as between the atoms. Most metals' empty p shells aren't projected on, so their neighbours' counts and shares take in part of that weight.", "The d shell of Lu is wide enough to take in part of the neighbours' states, so its weight in the filled states and at the Fermi level can be too high.", "r²SCAN puts Lu's filled 4f levels too high, so their centre is too shallow.", "These states are calculated without spin–orbit coupling, which would split Lu 4f.", "The remaining notes are on the crystal's structure and ground state.", "r²SCAN puts the magnetic metals Cr, Fe and Co too low in energy beside many of their compounds, so one that has been made can seem unstable, most of all where that element is among its competing phases.", "r²SCAN can give a metal moments that are too large, or that the real one lacks, and can choose the wrong order."], "structure": {"cell": {"a": 6.634, "b": 7.613, "c": 4.055}, "sites": [["Lu", "2a", 0, 0, 0], ["Fe", "4g", 0.1406, 0.3756, 0], ["Fe", "4g", 0.4375, 0.1474, 0], ["Ge", "4g", 0.2544, 0.6839, 0]], "relaxed_in": "r²SCAN", "starting_structure": "a calculated one from the Materials Project"}, "values": {"filled_shells": {"Lu 5d": {"electrons_per_atom": 2.4, "centre_eV": -2.83, "lower_mark_eV": -8.5, "upper_mark_eV": -0.5}, "Lu 4f": {"electrons_per_atom": 14.0, "centre_eV": -4.74, "lower_mark_eV": -4.8, "upper_mark_eV": -4.7}, "Fe 3d": {"electrons_per_atom": 6.8, "centre_eV": -2.45, "lower_mark_eV": -4.4, "upper_mark_eV": -0.7}, "Ge 4s": {"electrons_per_atom": 1.4, "centre_eV": -9.54, "lower_mark_eV": -10.6, "upper_mark_eV": -5.2}, "Ge 4p": {"electrons_per_atom": 3.3, "centre_eV": -3.64, "lower_mark_eV": -5.8, "upper_mark_eV": -1.0}}, "states_at_the_fermi_level_per_eV_per_atom": 0.45, "mean_states_per_eV_per_atom_in_ranges_from_the_fermi_level": {"−1.5 to 0 eV": 0.98, "−0.3 to 0 eV": 0.51, "0 to 0.3 eV": 0.38, "0 to 1.5 eV": 0.52}, "shares_at_the_fermi_level_percent": {"Fe 3d": 64, "Ge 4p": 16, "Lu 5d": 12, "Ge 4s": 1, "the rest": 7}, "states_at_the_fermi_level_per_eV_per_atom_of_its_element": {"Lu 5d": 0.39, "Lu 4f": 0.003, "Fe 3d": 0.5, "Ge 4s": 0.018, "Ge 4p": 0.24}}, "ground_state": {"method": "r²SCAN", "program": "our DFT code", "energy_above_hull_meV_per_atom": 28, "magnetic_order": "ferromagnetic"}, "notes_on_the_results": {"notes": ["Within 1.5 eV of the Fermi level the density of states, per eV and atom and averaged over about 0.1 eV, is highest (1.31) at −0.90 eV. Within 1.5 eV of the Fermi level it is lowest (0.37) at +0.20 eV."]}, "run_times": {"this_property": ["Our DFT code, r²SCAN single point with density of states (14 atoms, 270 k-points, 1,440-point k-mesh for the density of states, spin-polarised): 2.0 min on 16 vCPUs (AMD EPYC)."]}}